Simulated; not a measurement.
{"material": "amorphous Ti₀.₉Hf₀.₁O₁.₄₅N₀.₃₆ on 4H-SiC", "family": "amorphous insulators on GaN and silicon carbide", "design": {"channel": "4H-SiC", "host": "Ti", "guest": "Hf", "share": 0.1, "nitrogen": 0.2}, "what": "one periodic stack of amorphous Ti₀.₉Hf₀.₁O₁.₄₅N₀.₃₆ and 4H-SiC(0001), with two interfaces", "formula": "Hf4Ti34C120H24N16O64Si120", "method": "Quenched from the melt with the learned potential PET-MAD, and partly relaxed in r²SCAN with the channel's inner planes held. The barriers use this stack's line-up, HSE06 edges for the channel, and dielectric-dependent PBE0 edges for the vibrating glass. The channel is two mirrored halves, whose backs are capped with hydrogen and face each other across a gap.", "check_against_measurements": {"summary": "Barriers for holes were compared with 18 photoemission values from three groups, mostly of simple oxides on GaN. A change of insulator within one group's values was 0.63 eV off, against 1.03 eV for predicting no change, but among the metal oxides alone it was hardly better than predicting no change. Barriers for electrons failed the same check (1.6 eV off, no better than no change), and oxynitrides, the interface's own dipole and the other properties are unchecked.", "properties": {"barrier for holes": {"bar": "missed, with an error in a change of 0.63 eV, where 0.5 was allowed and predicting no change gives 1.03", "least_change_taken_as_resolved": "0.65 eV"}}, "failed": {"barrier for electrons": "an error in a change of 1.63 eV, against a bar of 0.50 and 1.60 for predicting no change"}}, "known_limit": "Against 12 measured cases on GaN and SiC, ten of this method's conduction edges were within about 0.8 eV, as often high as low. MgO's was about 3 eV too low, and that of an oxide of Al and Ti 1.5 eV too high. So a change in the barrier for electrons between insulators was no better than predicting none.", "caveats": ["By our own rule, a cell is partly crystallised if its cations' strongest Bragg peak is over half a perfect crystal's. Glassy ones have 0.15 to 0.4 of it, and some lie between.", "The hybrid's gaps of these glasses can miss those of real films by about 2 eV either way. Silica's is 9.9 eV against a measured 8.9 (Afanas'ev and Stesmans, 2000), and MgO's barriers on GaN are 2.3 eV for holes and 0.1 for electrons, against a measured 1.2 and 2.8 (Supardan and colleagues, 2019)."], "quench_ps": 14.1, "partly_crystallised": false, "strongest_bragg_peak_of_the_cations": 0.362, "barriers_ev": {"electrons": -0.85, "holes": 1.152}, "r2scan_gap_at_one_k_point_ev": 1.826, "largest_force_left_ev_angstrom": 0.087, "structure_from_learned_potential": {"lattice_angstrom": [[9.228, 5.328, 0.0], [-9.228, 5.328, 0.0], [0.0, 0.0, 45.22]], "sites_fractional": [["Si", 0.9977, 0.4994, 0.6058], ["Si", 0.1681, 0.8364, 0.6066], ["Si", 1.0, 0.9981, 0.6067], ["Si", 0.1619, 0.3299, 0.6058], ["Si", 0.3315, 0.6684, 0.6056], ["Si", 0.3324, 0.1655, 0.6068], ["Si", 0.4956, 0.501, 0.6057], ["Si", 0.6612, 0.8327, 0.607], ["Si", 0.4989, 0.0014, 0.6061], ["Si", 0.6693, 0.3365, 0.6052], ["Si", 0.8317, 0.6698, 0.605], ["Si", 0.8319, 0.1666, 0.6058], ["C", 0.1643, 0.6672, 0.5925], ["C", 0.3337, 0.002, 0.5918], ["C", 0.1659, 0.1647, 0.5926], ["C", 0.3284, 0.4987, 0.5921], ["C", 0.4989, 0.8351, 0.5916], ["C", 0.499, 0.3341, 0.593], ["C", 0.6632, 0.6673, 0.592], ["C", 0.8323, 0.9987, 0.5931], ["C", 0.6665, 0.1677, 0.592], ["C", 0.8332, 0.503, 0.5918], ["C", 0.0007, 0.8346, 0.5921], ["C", 0.9975, 0.3325, 0.5917], ["Si", 0.1662, 0.6668, 0.5506], ["Si", 0.3333, 0.0003, 0.5504], ["Si", 0.1665, 0.1659, 0.5506], ["Si", 0.3323, 0.4997, 0.5504], ["Si", 0.5, 0.8337, 0.5504], ["Si", 0.4996, 0.3332, 0.5507], ["Si", 0.6658, 0.6669, 0.5504], ["Si", 0.8331, 0.9995, 0.5508], ["Si", 0.6666, 0.1666, 0.5503], ["Si", 0.8334, 0.5006, 0.5502], ["Si", 0.0004, 0.8339, 0.5504], ["Si", 0.9996, 0.3332, 0.5503], ["C", 0.1667, 0.5, 0.5365], ["C", 0.3333, 0.8333, 0.5365], ["C", 0.1667, 1.0, 0.5365], ["C", 0.3333, 0.3333, 0.5365], ["C", 0.5, 0.6667, 0.5365], ["C", 0.5, 0.1667, 0.5365], ["C", 0.6667, 0.5, 0.5365], ["C", 0.8333, 0.8333, 0.5365], ["C", 0.6667, 1.0, 0.5365], ["C", 0.8333, 0.3333, 0.5365], ["C", 0.0, 0.6667, 0.5365], ["C", 0.0, 0.1667, 0.5365], ["Si", 0.1667, 0.5, 0.4947], ["Si", 0.3333, 0.8333, 0.4947], ["Si", 0.1667, 1.0, 0.4947], ["Si", 0.3333, 0.3333, 0.4947], ["Si", 0.5, 0.6667, 0.4947], ["Si", 0.5, 0.1667, 0.4947], ["Si", 0.6667, 0.5, 0.4947], ["Si", 0.8333, 0.8333, 0.4947], ["Si", 0.6667, 1.0, 0.4947], ["Si", 0.8333, 0.3333, 0.4947], ["Si", 0.0, 0.6667, 0.4947], ["Si", 0.0, 0.1667, 0.4947], ["C", 0.1667, 0.6667, 0.4807], ["C", 0.3333, 0.0, 0.4807], ["C", 0.1667, 0.1667, 0.4807], ["C", 0.3333, 0.5, 0.4807], ["C", 0.5, 0.8333, 0.4807], ["C", 0.5, 0.3333, 0.4807], ["C", 0.6667, 0.6667, 0.4807], ["C", 0.8333, 0.0, 0.4807], ["C", 0.6667, 0.1667, 0.4807], ["C", 0.8333, 0.5, 0.4807], ["C", 0.0, 0.8333, 0.4807], ["C", 0.0, 0.3333, 0.4807], ["Si", 0.1667, 0.6667, 0.439], ["Si", 0.3333, 0.0, 0.439], ["Si", 0.1667, 0.1667, 0.439], ["Si", 0.3333, 0.5, 0.439], ["Si", 0.5, 0.8333, 0.439], ["Si", 0.5, 0.3333, 0.439], ["Si", 0.6667, 0.6667, 0.439], ["Si", 0.8333, 0.0, 0.439], ["Si", 0.6667, 0.1667, 0.439], ["Si", 0.8333, 0.5, 0.439], ["Si", 0.0, 0.8333, 0.439], ["Si", 0.0, 0.3333, 0.439], ["C", 1.0, 0.5, 0.4252], ["C", 0.1667, 0.8333, 0.4252], ["C", 0.0, 0.0, 0.4252], ["C", 0.1667, 0.3333, 0.4252], ["C", 0.3333, 0.6667, 0.4252], ["C", 0.3333, 0.1667, 0.4252], ["C", 0.5, 0.5, 0.4252], ["C", 0.6667, 0.8333, 0.4252], ["C", 0.5, 1.0, 0.4252], ["C", 0.6667, 0.3333, 0.4252], ["C", 0.8333, 0.6667, 0.4252], ["C", 0.8333, 0.1667, 0.4252], ["Si", 1.0, 0.5, 0.3833], ["Si", 0.1667, 0.8333, 0.3833], ["Si", 0.0, 0.0, 0.3833], ["Si", 0.1667, 0.3333, 0.3833], ["Si", 0.3333, 0.6667, 0.3833], ["Si", 0.3333, 0.1667, 0.3833], ["Si", 0.5, 0.5, 0.3833], ["Si", 0.6667, 0.8333, 0.3833], ["Si", 0.5, 1.0, 0.3833], ["Si", 0.6667, 0.3333, 0.3833], ["Si", 0.8333, 0.6667, 0.3833], ["Si", 0.8333, 0.1667, 0.3833], ["C", 0.1667, 0.6667, 0.3694], ["C", 0.3333, 0.0, 0.3694], ["C", 0.1667, 0.1667, 0.3694], ["C", 0.3333, 0.5, 0.3694], ["C", 0.5, 0.8333, 0.3694], ["C", 0.5, 0.3333, 0.3694], ["C", 0.6667, 0.6667, 0.3694], ["C", 0.8333, 0.0, 0.3694], ["C", 0.6667, 0.1667, 0.3694], ["C", 0.8333, 0.5, 0.3694], ["C", 0.0, 0.8333, 0.3694], ["C", 0.0, 0.3333, 0.3694], ["H", 0.1667, 0.6667, 0.3457], ["H", 0.3333, 0.0, 0.3457], ["H", 0.1667, 0.1667, 0.3457], ["H", 0.3333, 0.5, 0.3457], ["H", 0.5, 0.8333, 0.3457], ["H", 0.5, 0.3333, 0.3457], ["H", 0.6667, 0.6667, 0.3457], ["H", 0.8333, 0.0, 0.3457], ["H", 0.6667, 0.1667, 0.3457], ["H", 0.8333, 0.5, 0.3457], ["H", 0.0, 0.8333, 0.3457], ["H", 0.0, 0.3333, 0.3457], ["Si", 0.9978, 0.5042, 0.002], ["Si", 0.1671, 0.8378, 0.9991], ["Si", 0.9998, 0.0052, 0.0011], ["Si", 0.1644, 0.3379, 0.0001], ["Si", 0.3275, 0.666, 0.998], ["Si", 0.3307, 0.1739, 0.999], ["Si", 0.4987, 0.5021, 0.9993], ["Si", 0.6669, 0.8374, 0.9989], ["Si", 0.498, 0.9999, 0.9981], ["Si", 0.665, 0.3379, 0.9997], ["Si", 0.8364, 0.6728, 0.0006], ["Si", 0.8319, 0.1703, 0.0016], ["C", 0.1657, 0.671, 0.0141], ["C", 0.3337, 0.0055, 0.0123], ["C", 0.1655, 0.1718, 0.0141], ["C", 0.3321, 0.5029, 0.0132], ["C", 0.4971, 0.8327, 0.0127], ["C", 0.4981, 0.3357, 0.014], ["C", 0.6668, 0.6703, 0.0127], ["C", 0.8322, 0.0024, 0.0144], ["C", 0.6631, 0.1685, 0.0134], ["C", 0.8313, 0.5035, 0.0146], ["C", 0.0019, 0.8387, 0.0142], ["C", 0.9989, 0.3369, 0.0145], ["Si", 0.167, 0.6679, 0.0556], ["Si", 0.3338, 0.0012, 0.0549], ["Si", 0.1669, 0.1678, 0.0558], ["Si", 0.3333, 0.5007, 0.0552], ["Si", 0.4993, 0.833, 0.0549], ["Si", 0.4994, 0.3334, 0.0555], ["Si", 0.6664, 0.6673, 0.0552], ["Si", 0.8328, 1.0, 0.0559], ["Si", 0.6653, 0.1666, 0.0554], ["Si", 0.8327, 0.5006, 0.056], ["Si", 0.0006, 0.8341, 0.0558], ["Si", 0.0, 0.3339, 0.0561], ["C", 0.1667, 0.5, 0.0695], ["C", 0.3333, 0.8333, 0.0695], ["C", 0.1667, 1.0, 0.0695], ["C", 0.3333, 0.3333, 0.0695], ["C", 0.5, 0.6667, 0.0695], ["C", 0.5, 0.1667, 0.0695], ["C", 0.6667, 0.5, 0.0695], ["C", 0.8333, 0.8333, 0.0695], ["C", 0.6667, 1.0, 0.0695], ["C", 0.8333, 0.3333, 0.0695], ["C", 0.0, 0.6667, 0.0695], ["C", 0.0, 0.1667, 0.0695], ["Si", 0.1667, 0.5, 0.1114], ["Si", 0.3333, 0.8333, 0.1114], ["Si", 0.1667, 1.0, 0.1114], ["Si", 0.3333, 0.3333, 0.1114], ["Si", 0.5, 0.6667, 0.1114], ["Si", 0.5, 0.1667, 0.1114], ["Si", 0.6667, 0.5, 0.1114], ["Si", 0.8333, 0.8333, 0.1114], ["Si", 0.6667, 1.0, 0.1114], ["Si", 0.8333, 0.3333, 0.1114], ["Si", 0.0, 0.6667, 0.1114], ["Si", 0.0, 0.1667, 0.1114], ["C", 0.1667, 0.6667, 0.1253], ["C", 0.3333, 0.0, 0.1253], ["C", 0.1667, 0.1667, 0.1253], ["C", 0.3333, 0.5, 0.1253], ["C", 0.5, 0.8333, 0.1253], ["C", 0.5, 0.3333, 0.1253], ["C", 0.6667, 0.6667, 0.1253], ["C", 0.8333, 0.0, 0.1253], ["C", 0.6667, 0.1667, 0.1253], ["C", 0.8333, 0.5, 0.1253], ["C", 0.0, 0.8333, 0.1253], ["C", 0.0, 0.3333, 0.1253], ["Si", 0.1667, 0.6667, 0.1671], ["Si", 0.3333, 0.0, 0.1671], ["Si", 0.1667, 0.1667, 0.1671], ["Si", 0.3333, 0.5, 0.1671], ["Si", 0.5, 0.8333, 0.1671], ["Si", 0.5, 0.3333, 0.1671], ["Si", 0.6667, 0.6667, 0.1671], ["Si", 0.8333, 0.0, 0.1671], ["Si", 0.6667, 0.1667, 0.1671], ["Si", 0.8333, 0.5, 0.1671], ["Si", 0.0, 0.8333, 0.1671], ["Si", 0.0, 0.3333, 0.1671], ["C", 1.0, 0.5, 0.1808], ["C", 0.1667, 0.8333, 0.1808], ["C", 0.0, 0.0, 0.1808], ["C", 0.1667, 0.3333, 0.1808], ["C", 0.3333, 0.6667, 0.1808], ["C", 0.3333, 0.1667, 0.1808], ["C", 0.5, 0.5, 0.1808], ["C", 0.6667, 0.8333, 0.1808], ["C", 0.5, 1.0, 0.1808], ["C", 0.6667, 0.3333, 0.1808], ["C", 0.8333, 0.6667, 0.1808], ["C", 0.8333, 0.1667, 0.1808], ["Si", 1.0, 0.5, 0.2227], ["Si", 0.1667, 0.8333, 0.2227], ["Si", 0.0, 0.0, 0.2227], ["Si", 0.1667, 0.3333, 0.2227], ["Si", 0.3333, 0.6667, 0.2227], ["Si", 0.3333, 0.1667, 0.2227], ["Si", 0.5, 0.5, 0.2227], ["Si", 0.6667, 0.8333, 0.2227], ["Si", 0.5, 1.0, 0.2227], ["Si", 0.6667, 0.3333, 0.2227], ["Si", 0.8333, 0.6667, 0.2227], ["Si", 0.8333, 0.1667, 0.2227], ["C", 0.1667, 0.6667, 0.2367], ["C", 0.3333, 0.0, 0.2367], ["C", 0.1667, 0.1667, 0.2367], ["C", 0.3333, 0.5, 0.2367], ["C", 0.5, 0.8333, 0.2367], ["C", 0.5, 0.3333, 0.2367], ["C", 0.6667, 0.6667, 0.2367], ["C", 0.8333, 0.0, 0.2367], ["C", 0.6667, 0.1667, 0.2367], ["C", 0.8333, 0.5, 0.2367], ["C", 0.0, 0.8333, 0.2367], ["C", 0.0, 0.3333, 0.2367], ["H", 0.1667, 0.6667, 0.2603], ["H", 0.3333, 0.0, 0.2603], ["H", 0.1667, 0.1667, 0.2603], ["H", 0.3333, 0.5, 0.2603], ["H", 0.5, 0.8333, 0.2603], ["H", 0.5, 0.3333, 0.2603], ["H", 0.6667, 0.6667, 0.2603], ["H", 0.8333, 0.0, 0.2603], ["H", 0.6667, 0.1667, 0.2603], ["H", 0.8333, 0.5, 0.2603], ["H", 0.0, 0.8333, 0.2603], ["H", 0.0, 0.3333, 0.2603], ["O", 0.0002, 0.9933, 0.644], ["N", 0.5002, 0.0038, 0.6443], ["O", 0.5782, 0.7418, 0.8507], ["Ti", 0.5743, 0.1222, 0.8886], ["O", 0.352, 0.5974, 0.697], ["Ti", 0.3156, 0.8144, 0.9392], ["O", 0.8606, 0.6875, 0.9643], ["O", 0.7129, 0.283, 0.8672], ["Ti", 0.032, 0.87, 0.9407], ["O", 0.1667, 0.9209, 0.8068], ["O", 0.1847, 0.6442, 0.9114], ["O", 0.9735, 0.9191, 0.8484], ["Ti", 0.0051, 0.1812, 0.6687], ["O", 0.9141, 0.1648, 0.8578], ["Ti", 0.8567, 0.3679, 0.6712], ["O", 0.5979, 0.3719, 0.7521], ["Ti", 0.4391, 0.4081, 0.7608], ["N", 0.0808, 0.6433, 0.8], ["Ti", 0.106, 0.4797, 0.9364], ["O", 0.816, 0.7277, 0.7977], ["Ti", 0.4812, 0.6463, 0.6654], ["O", 0.8534, 0.6049, 0.7449], ["O", 0.7146, 0.009, 0.8035], ["O", 0.8294, 0.6881, 0.6408], ["O", 0.2068, 0.2231, 0.8596], ["N", 0.2962, 0.6551, 0.9603], ["O", 0.3347, 0.3273, 0.9135], ["Ti", 0.6862, 0.7424, 0.773], ["O", 0.6546, 0.663, 0.6896], ["O", 0.8237, 0.164, 0.9653], ["O", 0.0184, 0.4582, 0.8597], ["N", 0.7478, 0.8981, 0.7471], ["O", 0.5271, 0.3731, 0.6963], ["O", 0.4913, 0.8884, 0.6945], ["Ti", 0.2635, 0.6024, 0.7301], ["Ti", 0.9129, 0.9649, 0.7237], ["Ti", 0.6787, 0.0171, 0.9453], ["O", 0.2765, 0.4498, 0.7465], ["N", 0.1841, 0.8535, 0.644], ["O", 0.3907, 0.9192, 0.8992], ["Ti", 0.3399, 0.9132, 0.8596], ["O", 0.0096, 0.0106, 0.9648], ["Ti", 0.7737, 0.4389, 0.7719], ["N", 0.8342, 0.5094, 0.6924], ["O", 0.0808, 0.1265, 0.8022], ["O", 0.5732, 0.0536, 0.7451], ["Ti", 0.3971, 0.9537, 0.7297], ["Ti", 0.2453, 0.8113, 0.7874], ["O", 0.3227, 0.196, 0.9627], ["Ti", 0.6738, 0.5223, 0.7142], ["O", 0.3619, 0.0622, 0.6982], ["Ti", 0.5698, 0.8733, 0.8267], ["O", 0.2709, 0.2181, 0.7524], ["N", 0.3422, 0.6821, 0.6433], ["Ti", 0.1542, 0.5959, 0.8342], ["Hf", 0.1542, 0.9686, 0.678], ["O", 0.4945, 0.2186, 0.9066], ["N", 0.1488, 0.7455, 0.8569], ["Ti", 0.5198, 0.3671, 0.9384], ["Ti", 0.6464, 0.0039, 0.6706], ["O", 0.5814, 0.5925, 0.7453], ["Ti", 0.9173, 0.289, 0.8859], ["Ti", 0.6941, 0.4303, 0.8498], ["O", 0.4461, 0.4356, 0.7978], ["Ti", 0.1452, 0.2603, 0.7302], ["O", 0.0611, 0.3037, 0.9119], ["Ti", 0.3761, 0.262, 0.8758], ["N", 0.6513, 0.8298, 0.6456], ["O", 0.1209, 0.0349, 0.9161], ["O", 0.2922, 0.9759, 0.7592], ["N", 0.6684, 0.36, 0.962], ["O", 0.3379, 0.7716, 0.7526], ["O", 0.9643, 0.1617, 0.744], ["N", 0.5151, 0.4284, 0.8554], ["O", 0.2929, 0.5361, 0.8349], ["O", 0.6812, 0.8604, 0.9625], ["Hf", 0.5119, 0.2136, 0.6707], ["O", 0.1528, 0.3383, 0.9635], ["O", 0.3369, 0.1639, 0.6436], ["O", 0.0255, 0.9405, 0.7533], ["O", 0.6733, 0.4984, 0.9165], ["O", 0.0784, 0.5528, 0.7269], ["O", 0.9643, 0.7174, 0.9134], ["O", 0.6821, 0.1891, 0.6864], ["O", 0.3748, 0.0959, 0.858], ["O", 0.8584, 0.6023, 0.8583], ["O", 0.9807, 0.4819, 0.6416], ["O", 0.1953, 0.8021, 0.7002], ["Ti", 0.1775, 0.2047, 0.9354], ["O", 0.5491, 0.9912, 0.8546], ["Ti", 0.1622, 0.0486, 0.7776], ["Ti", 0.8088, 0.8048, 0.6674], ["N", 0.1744, 0.8482, 0.9602], ["O", 0.8315, 0.1643, 0.6425], ["O", 0.3635, 0.8206, 0.819], ["O", 0.8258, 0.9977, 0.6872], ["N", 0.4989, 0.9803, 0.9595], ["Ti", 0.0161, 0.6145, 0.8883], ["Hf", 0.973, 0.7593, 0.8265], ["Hf", 0.7574, 0.0917, 0.7635], ["O", 0.7211, 0.4244, 0.8106], ["O", 0.4815, 0.508, 0.6418], ["O", 0.6784, 0.3385, 0.6415], ["O", 0.8233, 0.3074, 0.7661], ["N", 0.919, 0.4424, 0.913], ["N", 0.9533, 0.8307, 0.6981], ["Ti", 0.3261, 0.825, 0.6643], ["O", 0.7227, 0.1116, 0.9076], ["N", 0.1167, 0.1416, 0.6977], ["Ti", 0.8207, 0.5148, 0.9394], ["O", 0.9886, 0.5007, 0.9657], ["Ti", 0.0359, 0.1069, 0.8418], ["Ti", 0.4699, 0.5622, 0.8317], ["Ti", 0.9876, 0.6559, 0.7134], ["O", 0.1396, 0.3039, 0.6415], ["O", 0.5371, 0.7149, 0.7973], ["O", 0.4981, 0.4942, 0.9634], ["O", 0.9837, 0.314, 0.6897]]}, "structure_after_r2scan": {"lattice_angstrom": [[9.228, 5.328, 0.0], [-9.228, 5.328, 0.0], [0.0, 0.0, 45.22]], "sites_fractional": [["Si", 0.9988, 0.497, 0.6055], ["Si", 0.169, 0.8343, 0.6065], ["Si", 0.0009, 0.9967, 0.6065], ["Si", 0.1631, 0.3281, 0.606], ["Si", 0.3326, 0.6665, 0.6054], ["Si", 0.3336, 0.1638, 0.6071], ["Si", 0.497, 0.4995, 0.6055], ["Si", 0.6631, 0.8314, 0.6066], ["Si", 0.5001, 0.9996, 0.6061], ["Si", 0.6701, 0.3344, 0.6054], ["Si", 0.8328, 0.6674, 0.6046], ["Si", 0.8336, 0.1648, 0.6056], ["C", 0.1651, 0.6653, 0.5925], ["C", 0.3346, 0.0005, 0.592], ["C", 0.1673, 0.1634, 0.5928], ["C", 0.3295, 0.4969, 0.5922], ["C", 0.4998, 0.8334, 0.5916], ["C", 0.5, 0.3325, 0.5933], ["C", 0.6643, 0.6656, 0.5919], ["C", 0.8337, 0.9976, 0.5929], ["C", 0.6678, 0.1663, 0.5921], ["C", 0.8339, 0.5009, 0.5919], ["C", 0.0015, 0.833, 0.5921], ["C", 0.999, 0.3308, 0.5917], ["Si", 0.1663, 0.6665, 0.5506], ["Si", 0.3336, 0.0001, 0.5505], ["Si", 0.1668, 0.1656, 0.5507], ["Si", 0.3322, 0.4993, 0.5504], ["Si", 0.5002, 0.8335, 0.5503], ["Si", 0.4997, 0.3329, 0.5508], ["Si", 0.6659, 0.6666, 0.5503], ["Si", 0.8333, 0.9993, 0.5507], ["Si", 0.6667, 0.1662, 0.5504], ["Si", 0.8334, 0.5002, 0.5502], ["Si", 0.0007, 0.8336, 0.5504], ["Si", 0.9998, 0.3328, 0.5502], ["C", 0.1667, 0.5, 0.5365], ["C", 0.3333, 0.8333, 0.5365], ["C", 0.1667, 1.0, 0.5365], ["C", 0.3333, 0.3333, 0.5365], ["C", 0.5, 0.6667, 0.5365], ["C", 0.5, 0.1667, 0.5365], ["C", 0.6667, 0.5, 0.5365], ["C", 0.8333, 0.8333, 0.5365], ["C", 0.6667, 1.0, 0.5365], ["C", 0.8333, 0.3333, 0.5365], ["C", 0.0, 0.6667, 0.5365], ["C", 0.0, 0.1667, 0.5365], ["Si", 0.1667, 0.5, 0.4947], ["Si", 0.3333, 0.8333, 0.4947], ["Si", 0.1667, 1.0, 0.4947], ["Si", 0.3333, 0.3333, 0.4947], ["Si", 0.5, 0.6667, 0.4947], ["Si", 0.5, 0.1667, 0.4947], ["Si", 0.6667, 0.5, 0.4947], ["Si", 0.8333, 0.8333, 0.4947], ["Si", 0.6667, 1.0, 0.4947], ["Si", 0.8333, 0.3333, 0.4947], ["Si", 0.0, 0.6667, 0.4947], ["Si", 0.0, 0.1667, 0.4947], ["C", 0.1667, 0.6667, 0.4807], ["C", 0.3333, 0.0, 0.4807], ["C", 0.1667, 0.1667, 0.4807], ["C", 0.3333, 0.5, 0.4807], ["C", 0.5, 0.8333, 0.4807], ["C", 0.5, 0.3333, 0.4807], ["C", 0.6667, 0.6667, 0.4807], ["C", 0.8333, 0.0, 0.4807], ["C", 0.6667, 0.1667, 0.4807], ["C", 0.8333, 0.5, 0.4807], ["C", 0.0, 0.8333, 0.4807], ["C", 0.0, 0.3333, 0.4807], ["Si", 0.1667, 0.6667, 0.439], ["Si", 0.3333, 0.0, 0.439], ["Si", 0.1667, 0.1667, 0.439], ["Si", 0.3333, 0.5, 0.439], ["Si", 0.5, 0.8333, 0.439], ["Si", 0.5, 0.3333, 0.439], ["Si", 0.6667, 0.6667, 0.439], ["Si", 0.8333, 0.0, 0.439], ["Si", 0.6667, 0.1667, 0.439], ["Si", 0.8333, 0.5, 0.439], ["Si", 0.0, 0.8333, 0.439], ["Si", 0.0, 0.3333, 0.439], ["C", 1.0, 0.5, 0.4252], ["C", 0.1667, 0.8333, 0.4252], ["C", 0.0, 0.0, 0.4252], ["C", 0.1667, 0.3333, 0.4252], ["C", 0.3333, 0.6667, 0.4252], ["C", 0.3333, 0.1667, 0.4252], ["C", 0.5, 0.5, 0.4252], ["C", 0.6667, 0.8333, 0.4252], ["C", 0.5, 1.0, 0.4252], ["C", 0.6667, 0.3333, 0.4252], ["C", 0.8333, 0.6667, 0.4252], ["C", 0.8333, 0.1667, 0.4252], ["Si", 1.0, 0.5, 0.3833], ["Si", 0.1667, 0.8333, 0.3833], ["Si", 0.0, 0.0, 0.3833], ["Si", 0.1667, 0.3333, 0.3833], ["Si", 0.3333, 0.6667, 0.3833], ["Si", 0.3333, 0.1667, 0.3833], ["Si", 0.5, 0.5, 0.3833], ["Si", 0.6667, 0.8333, 0.3833], ["Si", 0.5, 1.0, 0.3833], ["Si", 0.6667, 0.3333, 0.3833], ["Si", 0.8333, 0.6667, 0.3833], ["Si", 0.8333, 0.1667, 0.3833], ["C", 0.1667, 0.6667, 0.3694], ["C", 0.3333, 0.0, 0.3694], ["C", 0.1667, 0.1667, 0.3694], ["C", 0.3333, 0.5, 0.3694], ["C", 0.5, 0.8333, 0.3694], ["C", 0.5, 0.3333, 0.3694], ["C", 0.6667, 0.6667, 0.3694], ["C", 0.8333, 0.0, 0.3694], ["C", 0.6667, 0.1667, 0.3694], ["C", 0.8333, 0.5, 0.3694], ["C", 0.0, 0.8333, 0.3694], ["C", 0.0, 0.3333, 0.3694], ["H", 0.1667, 0.6667, 0.3457], ["H", 0.3333, 0.0, 0.3457], ["H", 0.1667, 0.1667, 0.3457], ["H", 0.3333, 0.5, 0.3457], ["H", 0.5, 0.8333, 0.3457], ["H", 0.5, 0.3333, 0.3457], ["H", 0.6667, 0.6667, 0.3457], ["H", 0.8333, 0.0, 0.3457], ["H", 0.6667, 0.1667, 0.3457], ["H", 0.8333, 0.5, 0.3457], ["H", 0.0, 0.8333, 0.3457], ["H", 0.0, 0.3333, 0.3457], ["Si", 0.9993, 0.5012, 0.0022], ["Si", 0.1688, 0.8349, 0.9996], ["Si", 0.001, 0.0021, 0.0009], ["Si", 0.1662, 0.3345, 0.0005], ["Si", 0.3293, 0.6632, 0.9989], ["Si", 0.3323, 0.1711, 0.9992], ["Si", 0.5, 0.4993, 0.9993], ["Si", 0.6681, 0.8344, 0.9994], ["Si", 0.4991, 0.9968, 0.9985], ["Si", 0.6665, 0.335, 1.0], ["Si", 0.8374, 0.6698, 0.0004], ["Si", 0.8326, 0.1671, 0.0018], ["C", 0.1664, 0.6681, 0.0143], ["C", 0.335, 0.0032, 0.0125], ["C", 0.1665, 0.1686, 0.0141], ["C", 0.3338, 0.5, 0.0135], ["C", 0.4988, 0.8307, 0.0132], ["C", 0.4994, 0.3336, 0.014], ["C", 0.668, 0.6675, 0.0127], ["C", 0.8338, 0.0003, 0.0144], ["C", 0.6644, 0.1661, 0.0136], ["C", 0.833, 0.5014, 0.0145], ["C", 0.0025, 0.8358, 0.0141], ["C", 1.0, 0.3341, 0.0145], ["Si", 0.1668, 0.6674, 0.0558], ["Si", 0.334, 0.0008, 0.055], ["Si", 0.1669, 0.1672, 0.0557], ["Si", 0.3336, 0.5001, 0.0554], ["Si", 0.4995, 0.8325, 0.0551], ["Si", 0.4996, 0.333, 0.0555], ["Si", 0.6667, 0.6668, 0.0552], ["Si", 0.8333, 0.9997, 0.0558], ["Si", 0.6653, 0.1662, 0.0555], ["Si", 0.833, 0.5003, 0.056], ["Si", 0.0007, 0.8336, 0.0558], ["Si", 0.0, 0.3332, 0.0561], ["C", 0.1667, 0.5, 0.0695], ["C", 0.3333, 0.8333, 0.0695], ["C", 0.1667, 1.0, 0.0695], ["C", 0.3333, 0.3333, 0.0695], ["C", 0.5, 0.6667, 0.0695], ["C", 0.5, 0.1667, 0.0695], ["C", 0.6667, 0.5, 0.0695], ["C", 0.8333, 0.8333, 0.0695], ["C", 0.6667, 1.0, 0.0695], ["C", 0.8333, 0.3333, 0.0695], ["C", 0.0, 0.6667, 0.0695], ["C", 0.0, 0.1667, 0.0695], ["Si", 0.1667, 0.5, 0.1114], ["Si", 0.3333, 0.8333, 0.1114], ["Si", 0.1667, 1.0, 0.1114], ["Si", 0.3333, 0.3333, 0.1114], ["Si", 0.5, 0.6667, 0.1114], ["Si", 0.5, 0.1667, 0.1114], ["Si", 0.6667, 0.5, 0.1114], ["Si", 0.8333, 0.8333, 0.1114], ["Si", 0.6667, 1.0, 0.1114], ["Si", 0.8333, 0.3333, 0.1114], ["Si", 0.0, 0.6667, 0.1114], ["Si", 0.0, 0.1667, 0.1114], ["C", 0.1667, 0.6667, 0.1253], ["C", 0.3333, 0.0, 0.1253], ["C", 0.1667, 0.1667, 0.1253], ["C", 0.3333, 0.5, 0.1253], ["C", 0.5, 0.8333, 0.1253], ["C", 0.5, 0.3333, 0.1253], ["C", 0.6667, 0.6667, 0.1253], ["C", 0.8333, 0.0, 0.1253], ["C", 0.6667, 0.1667, 0.1253], ["C", 0.8333, 0.5, 0.1253], ["C", 0.0, 0.8333, 0.1253], ["C", 0.0, 0.3333, 0.1253], ["Si", 0.1667, 0.6667, 0.1671], ["Si", 0.3333, 0.0, 0.1671], ["Si", 0.1667, 0.1667, 0.1671], ["Si", 0.3333, 0.5, 0.1671], ["Si", 0.5, 0.8333, 0.1671], ["Si", 0.5, 0.3333, 0.1671], ["Si", 0.6667, 0.6667, 0.1671], ["Si", 0.8333, 0.0, 0.1671], ["Si", 0.6667, 0.1667, 0.1671], ["Si", 0.8333, 0.5, 0.1671], ["Si", 0.0, 0.8333, 0.1671], ["Si", 0.0, 0.3333, 0.1671], ["C", 1.0, 0.5, 0.1808], ["C", 0.1667, 0.8333, 0.1808], ["C", 0.0, 0.0, 0.1808], ["C", 0.1667, 0.3333, 0.1808], ["C", 0.3333, 0.6667, 0.1808], ["C", 0.3333, 0.1667, 0.1808], ["C", 0.5, 0.5, 0.1808], ["C", 0.6667, 0.8333, 0.1808], ["C", 0.5, 1.0, 0.1808], ["C", 0.6667, 0.3333, 0.1808], ["C", 0.8333, 0.6667, 0.1808], ["C", 0.8333, 0.1667, 0.1808], ["Si", 1.0, 0.5, 0.2227], ["Si", 0.1667, 0.8333, 0.2227], ["Si", 0.0, 0.0, 0.2227], ["Si", 0.1667, 0.3333, 0.2227], ["Si", 0.3333, 0.6667, 0.2227], ["Si", 0.3333, 0.1667, 0.2227], ["Si", 0.5, 0.5, 0.2227], ["Si", 0.6667, 0.8333, 0.2227], ["Si", 0.5, 1.0, 0.2227], ["Si", 0.6667, 0.3333, 0.2227], ["Si", 0.8333, 0.6667, 0.2227], ["Si", 0.8333, 0.1667, 0.2227], ["C", 0.1667, 0.6667, 0.2367], ["C", 0.3333, 0.0, 0.2367], ["C", 0.1667, 0.1667, 0.2367], ["C", 0.3333, 0.5, 0.2367], ["C", 0.5, 0.8333, 0.2367], ["C", 0.5, 0.3333, 0.2367], ["C", 0.6667, 0.6667, 0.2367], ["C", 0.8333, 0.0, 0.2367], ["C", 0.6667, 0.1667, 0.2367], ["C", 0.8333, 0.5, 0.2367], ["C", 0.0, 0.8333, 0.2367], ["C", 0.0, 0.3333, 0.2367], ["H", 0.1667, 0.6667, 0.2603], ["H", 0.3333, 0.0, 0.2603], ["H", 0.1667, 0.1667, 0.2603], ["H", 0.3333, 0.5, 0.2603], ["H", 0.5, 0.8333, 0.2603], ["H", 0.5, 0.3333, 0.2603], ["H", 0.6667, 0.6667, 0.2603], ["H", 0.8333, 0.0, 0.2603], ["H", 0.6667, 0.1667, 0.2603], ["H", 0.8333, 0.5, 0.2603], ["H", 0.0, 0.8333, 0.2603], ["H", 0.0, 0.3333, 0.2603], ["O", 0.9988, 0.9895, 0.644], ["N", 0.5017, 0.0001, 0.6446], ["O", 0.5973, 0.7215, 0.8502], ["Ti", 0.5767, 0.1063, 0.8884], ["O", 0.3592, 0.5878, 0.6972], ["Ti", 0.3186, 0.8061, 0.9398], ["O", 0.8636, 0.681, 0.964], ["O", 0.7191, 0.2611, 0.8657], ["Ti", 0.0344, 0.8591, 0.941], ["O", 0.1687, 0.8886, 0.8067], ["O", 0.1903, 0.6295, 0.9123], ["O", 0.985, 0.892, 0.8495], ["Ti", 0.0124, 0.1785, 0.6689], ["O", 0.9239, 0.139, 0.8602], ["Ti", 0.8595, 0.3585, 0.6698], ["O", 0.6018, 0.333, 0.7585], ["Ti", 0.4578, 0.3813, 0.7613], ["N", 0.0953, 0.6157, 0.7997], ["Ti", 0.1102, 0.4683, 0.9376], ["O", 0.8284, 0.7217, 0.7976], ["Ti", 0.4852, 0.6455, 0.6651], ["O", 0.8561, 0.587, 0.7443], ["O", 0.7259, 0.9924, 0.8047], ["O", 0.8318, 0.6843, 0.6405], ["O", 0.2145, 0.1954, 0.8594], ["N", 0.2998, 0.65, 0.9612], ["O", 0.3405, 0.314, 0.9129], ["Ti", 0.6908, 0.7207, 0.7732], ["O", 0.6592, 0.6604, 0.6887], ["O", 0.8213, 0.1575, 0.9655], ["O", 0.0232, 0.4342, 0.86], ["N", 0.7535, 0.8775, 0.7478], ["O", 0.539, 0.3642, 0.6992], ["O", 0.4958, 0.8758, 0.6938], ["Ti", 0.2688, 0.58, 0.7305], ["Ti", 0.9149, 0.9512, 0.7232], ["Ti", 0.6796, 0.009, 0.9455], ["O", 0.2821, 0.4259, 0.7458], ["N", 0.1862, 0.8485, 0.6443], ["O", 0.3967, 0.9038, 0.8997], ["Ti", 0.3496, 0.8917, 0.8594], ["O", 0.0133, 0.0043, 0.9645], ["Ti", 0.7867, 0.4217, 0.7719], ["N", 0.8463, 0.5054, 0.6914], ["O", 0.0857, 0.0981, 0.803], ["O", 0.5823, 0.0344, 0.7455], ["Ti", 0.4066, 0.9389, 0.7297], ["Ti", 0.2556, 0.786, 0.7874], ["O", 0.3272, 0.1919, 0.9628], ["Ti", 0.6898, 0.5287, 0.7107], ["O", 0.3688, 0.051, 0.6989], ["Ti", 0.5814, 0.8527, 0.8271], ["O", 0.2833, 0.1949, 0.7547], ["N", 0.3451, 0.6796, 0.6434], ["Ti", 0.1629, 0.5708, 0.8351], ["Hf", 0.1591, 0.9624, 0.6786], ["O", 0.503, 0.2066, 0.907], ["N", 0.1605, 0.7224, 0.8573], ["Ti", 0.5236, 0.3637, 0.9388], ["Ti", 0.6511, 0.9981, 0.6702], ["O", 0.5945, 0.5672, 0.7454], ["Ti", 0.9225, 0.27, 0.8861], ["Ti", 0.7078, 0.4149, 0.85], ["O", 0.4604, 0.4219, 0.7979], ["Ti", 0.1557, 0.2343, 0.7333], ["O", 0.0677, 0.291, 0.9128], ["Ti", 0.3853, 0.2434, 0.8762], ["N", 0.6559, 0.8296, 0.6454], ["O", 0.1243, 0.0241, 0.9162], ["O", 0.3018, 0.954, 0.7601], ["N", 0.6707, 0.3536, 0.9621], ["O", 0.3482, 0.7513, 0.7519], ["O", 0.9691, 0.1433, 0.7452], ["N", 0.5262, 0.4076, 0.8554], ["O", 0.3065, 0.5181, 0.8374], ["O", 0.6824, 0.8542, 0.9631], ["Hf", 0.5142, 0.205, 0.671], ["O", 0.1566, 0.3329, 0.9638], ["O", 0.34, 0.1604, 0.6441], ["O", 0.0378, 0.9295, 0.7516], ["O", 0.6782, 0.4909, 0.9166], ["O", 0.0851, 0.5409, 0.727], ["O", 0.9769, 0.7062, 0.9139], ["O", 0.6843, 0.1807, 0.6864], ["O", 0.3922, 0.0791, 0.8587], ["O", 0.8671, 0.5862, 0.8606], ["O", 0.9847, 0.478, 0.6413], ["O", 0.1991, 0.7942, 0.7003], ["Ti", 0.18, 0.195, 0.935], ["O", 0.5565, 0.9627, 0.8562], ["Ti", 0.1681, 0.0213, 0.7783], ["Ti", 0.8163, 0.8056, 0.666], ["N", 0.1788, 0.8423, 0.9606], ["O", 0.8339, 0.1606, 0.6425], ["O", 0.3763, 0.8033, 0.8189], ["O", 0.8309, 0.9945, 0.688], ["N", 0.5008, 0.9742, 0.9599], ["Ti", 0.0243, 0.5985, 0.8892], ["Hf", 0.9754, 0.7314, 0.8264], ["Hf", 0.7658, 0.0733, 0.7647], ["O", 0.7591, 0.4389, 0.8114], ["O", 0.4853, 0.5078, 0.6418], ["O", 0.6786, 0.3327, 0.6418], ["O", 0.8356, 0.2879, 0.7688], ["N", 0.9212, 0.4266, 0.9132], ["N", 0.9547, 0.8229, 0.6974], ["Ti", 0.3287, 0.8212, 0.664], ["O", 0.7266, 0.0978, 0.9074], ["N", 0.1252, 0.1358, 0.6979], ["Ti", 0.8252, 0.5055, 0.9394], ["O", 0.9916, 0.4955, 0.9657], ["Ti", 0.0412, 0.0786, 0.8427], ["Ti", 0.4821, 0.5423, 0.8323], ["Ti", 0.9974, 0.6439, 0.7137], ["O", 0.1435, 0.3027, 0.6418], ["O", 0.5427, 0.6968, 0.7973], ["O", 0.4995, 0.4891, 0.9633], ["O", 0.9826, 0.3066, 0.6891]]}, "definitions": "The barrier for holes is the channel's valence edge less the insulator's, and that for electrons is the insulator's conduction edge less the channel's. By our own rule, the glass's valence edge passes over one filled level for every 20 anions, which in oxides usually puts it 0.2 to 0.7 eV under the highest, and with nitrogen can put it further. Its conduction edge passes over up to as many empty levels that are spread over fewer than ten atoms.", "run_times": ["r²SCAN and HSE06 on the channel's crystal (8 atoms): 8 s on 16 vCPUs (Intel Xeon).", "melt, quench and vibrations of the glass with PET-MAD, 6 runs (107 atoms): 1,695 to 2,465 s each on 4 vCPUs (AMD EPYC).", "r²SCAN relaxation of the glass in the DFT code, 6 runs (107 atoms): 314 to 590 s each on 16 vCPUs (Intel Xeon).", "levels of the glass in the DFT code, once with HSE06 and twice with dielectric-dependent PBE0, 6 runs (107 atoms): 467 to 957 s each on 16 vCPUs (Intel Xeon).", "melt and quench of the insulator on the channel with PET-MAD, 10 runs (286 atoms): 889 to 2,749 s each on 16 vCPUs (AMD EPYC, Intel Xeon).", "r²SCAN relaxation of the stack in the DFT code, 10 runs (382 atoms): 226 to 854 s each on 16 vCPUs (Intel Xeon)."]}